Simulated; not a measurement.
{"formula": "Cs2MgSiS4", "space_group": "Fddd", "property": "electric field gradients and quadrupole couplings", "method": {"name": "r²SCAN+rVV10", "program": "dft", "known_error": "In our tests on 74 crystals, 83 quadrupole couplings of various elements lay typically 10% from the measured ones, and within 25% four times in five, though small ones can be far off."}, "notes": ["The gradients are for atoms at rest. Vzz is the tensor's principal value of largest size. A coupling is the size of eQVzz/h, for the isotope's tabulated quadrupole moment Q (Stone, IAEA, INDC(NDS)-0833, 2021).", "The remaining notes are on the crystal's structure and ground state.", "The gap in r²SCAN+rVV10 is typically 20 to 30% too narrow, by our tests."], "values": {"sites": {"Cs": {"Vzz_1e21_V_per_m2": 9.79, "asymmetry": 0.63, "isotope": "133Cs", "quadrupole_coupling_size_MHz": 0.812, "highest_NQR_line_MHz": 0.167}, "Mg": {"Vzz_1e21_V_per_m2": -1.03, "asymmetry": 0.18, "Vzz_axis": "along a", "isotope": "25Mg", "quadrupole_coupling_size_MHz": 4.94, "highest_NQR_line_MHz": 1.47}, "Si": {"Vzz_1e21_V_per_m2": -0.21, "asymmetry": 0.48}, "S": {"Vzz_1e21_V_per_m2": 10.5, "asymmetry": 0.2, "isotope": "33S", "quadrupole_coupling_size_MHz": 17.6, "highest_NQR_line_MHz": 8.88}}}, "structure": {"origin_choice": 2, "cell": {"a": 5.876, "b": 13.541, "c": 24.576}, "sites": [["Cs", "16g", 0.125, 0.125, 0.3011], ["Mg", "8a", 0.125, 0.125, 0.125], ["Si", "8b", 0.125, 0.125, 0.625], ["S", "32h", 0.0903, 0.2843, 0.8256]], "relaxed_in": "r²SCAN+rVV10", "starting_structure": "a calculated one from the Alexandria database"}, "ground_state": {"method": "r²SCAN+rVV10", "program": "dft", "energy_above_hull_meV_per_atom": 27, "magnetic_order": "none"}, "run_times": {"this_property": ["r²SCAN+rVV10 single point with electric field gradients (16 atoms, 80 k-points): 10 s on 16 vCPUs (Intel Xeon)."]}}